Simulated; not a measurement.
{"material": "amorphous Al₀.₈Sm₀.₂O₁.₅ on 4H-SiC", "family": "amorphous insulators on GaN and silicon carbide", "design": {"channel": "4H-SiC", "host": "Al", "guest": "Sm", "share": 0.2, "nitrogen": 0}, "what": "one periodic stack of amorphous Al₀.₈Sm₀.₂O₁.₅ and 4H-SiC(0001), with two interfaces", "formula": "Al35Sm9C120H24O78Si120", "method": "Quenched from the melt with the learned potential PET-MAD, and partly relaxed in r²SCAN (our DFT code) with the channel's inner planes held. The barriers use this stack's line-up, HSE06 edges for the channel, and dielectric-dependent PBE0 edges for the vibrating glass. The channel is two mirrored halves, whose backs are capped with hydrogen and face each other across a gap.", "check_against_measurements": {"summary": "Barriers for holes were compared with 18 photoemission values from three groups, mostly of simple oxides on GaN. A change of insulator within one group's values was 0.63 eV off, against 1.03 eV for predicting no change, but among the metal oxides alone it was hardly better than predicting no change. Barriers for electrons failed the same check (1.6 eV off, no better than no change), and oxynitrides, the interface's own dipole and the other properties are unchecked.", "properties": {"barrier for holes": {"bar": "missed, with an error in a change of 0.63 eV, where 0.5 was allowed and predicting no change gives 1.03", "least_change_taken_as_resolved": "0.65 eV"}}, "failed": {"barrier for electrons": "an error in a change of 1.63 eV, against a bar of 0.50 and 1.60 for predicting no change"}}, "known_limit": "Against 12 measured cases on GaN and SiC, ten of this method's conduction edges were within about 0.8 eV, as often high as low. MgO's was about 3 eV too low, and that of an oxide of Al and Ti 1.5 eV too high. So a change in the barrier for electrons between insulators was no better than predicting none. Where our DFT code holds a lanthanide's 4f shell in the core, it uses pslibrary's PAW files with an added f projector. That projector was set by agreement with VASP, so a repeat in VASP isn't wholly independent.", "caveats": ["The learned potential treated Sm as Y. DFT has Sm with its 4f shell in the core, so the edges leave out any 4f levels.", "By our own rule, a cell is partly crystallised if its cations' strongest Bragg peak is over half a perfect crystal's. Glassy ones have 0.15 to 0.4 of it, and some lie between.", "The hybrid's gaps of these glasses can miss those of real films by about 2 eV either way. Silica's is 9.9 eV against a measured 8.9 (Afanas'ev and Stesmans, 2000), and MgO's barriers on GaN are 2.3 eV for holes and 0.1 for electrons, against a measured 1.2 and 2.8 (Supardan and colleagues, 2019)."], "against_photoemission": "This very pair wasn't compared. In the check's Al₂O₃ on 4H-SiC, the insulator's conduction edge over the channel's valence edge is 0.82 eV below one group's measured value, and the barrier for holes is 0.71 eV above one group's measured value. This design may miss by another amount.", "quench_ps": 13.8, "partly_crystallised": false, "strongest_bragg_peak_of_the_cations": 0.289, "barriers_ev": {"electrons": 0.916, "holes": 2.716}, "r2scan_gap_at_one_k_point_ev": 2.899, "largest_force_left_ev_angstrom": 0.047, "structure_from_learned_potential": {"lattice_angstrom": [[9.228, 5.328, 0.0], [-9.228, 5.328, 0.0], [0.0, 0.0, 44.454]], "sites_fractional": [["Si", 0.0058, 0.5077, 0.6162], ["Si", 0.1673, 0.8369, 0.6166], ["Si", 0.0032, 0.005, 0.6161], ["Si", 0.1628, 0.3323, 0.6162], ["Si", 0.3361, 0.6689, 0.6166], ["Si", 0.3363, 0.1743, 0.6157], ["Si", 0.5041, 0.5044, 0.6156], ["Si", 0.664, 0.8349, 0.6163], ["Si", 0.5029, 0.0013, 0.6177], ["Si", 0.6639, 0.3376, 0.6177], ["Si", 0.8361, 0.677, 0.6164], ["Si", 0.8359, 0.1782, 0.6176], ["C", 0.1712, 0.6723, 0.6022], ["C", 0.3361, 0.0046, 0.6037], ["C", 0.1676, 0.1702, 0.6017], ["C", 0.3329, 0.5002, 0.6034], ["C", 0.4996, 0.8352, 0.602], ["C", 0.5019, 0.3382, 0.6015], ["C", 0.6681, 0.6711, 0.6016], ["C", 0.8337, 0.0058, 0.6043], ["C", 0.6669, 0.1713, 0.6033], ["C", 0.8347, 0.5053, 0.6042], ["C", 0.0025, 0.8386, 0.6018], ["C", 0.0016, 0.3389, 0.6019], ["Si", 0.1676, 0.6677, 0.5598], ["Si", 0.3339, 0.0006, 0.5604], ["Si", 0.1667, 0.1672, 0.5595], ["Si", 0.333, 0.4998, 0.5601], ["Si", 0.4996, 0.8336, 0.5598], ["Si", 0.5005, 0.3341, 0.5595], ["Si", 0.667, 0.6674, 0.5595], ["Si", 0.8332, 0.0011, 0.5605], ["Si", 0.6666, 0.1674, 0.5604], ["Si", 0.8333, 0.5007, 0.5605], ["Si", 0.0004, 0.8341, 0.5596], ["Si", 0.0001, 0.334, 0.5597], ["C", 0.1667, 0.5, 0.5458], ["C", 0.3333, 0.8333, 0.5458], ["C", 0.1667, 1.0, 0.5458], ["C", 0.3333, 0.3333, 0.5458], ["C", 0.5, 0.6667, 0.5458], ["C", 0.5, 0.1667, 0.5458], ["C", 0.6667, 0.5, 0.5458], ["C", 0.8333, 0.8333, 0.5458], ["C", 0.6667, 1.0, 0.5458], ["C", 0.8333, 0.3333, 0.5458], ["C", 0.0, 0.6667, 0.5458], ["C", 0.0, 0.1667, 0.5458], ["Si", 0.1667, 0.5, 0.5032], ["Si", 0.3333, 0.8333, 0.5032], ["Si", 0.1667, 1.0, 0.5032], ["Si", 0.3333, 0.3333, 0.5032], ["Si", 0.5, 0.6667, 0.5032], ["Si", 0.5, 0.1667, 0.5032], ["Si", 0.6667, 0.5, 0.5032], ["Si", 0.8333, 0.8333, 0.5032], ["Si", 0.6667, 1.0, 0.5032], ["Si", 0.8333, 0.3333, 0.5032], ["Si", 0.0, 0.6667, 0.5032], ["Si", 0.0, 0.1667, 0.5032], ["C", 0.1667, 0.6667, 0.489], ["C", 0.3333, 0.0, 0.489], ["C", 0.1667, 0.1667, 0.489], ["C", 0.3333, 0.5, 0.489], ["C", 0.5, 0.8333, 0.489], ["C", 0.5, 0.3333, 0.489], ["C", 0.6667, 0.6667, 0.489], ["C", 0.8333, 0.0, 0.489], ["C", 0.6667, 0.1667, 0.489], ["C", 0.8333, 0.5, 0.489], ["C", 0.0, 0.8333, 0.489], ["C", 0.0, 0.3333, 0.489], ["Si", 0.1667, 0.6667, 0.4465], ["Si", 0.3333, 0.0, 0.4465], ["Si", 0.1667, 0.1667, 0.4465], ["Si", 0.3333, 0.5, 0.4465], ["Si", 0.5, 0.8333, 0.4465], ["Si", 0.5, 0.3333, 0.4465], ["Si", 0.6667, 0.6667, 0.4465], ["Si", 0.8333, 0.0, 0.4465], ["Si", 0.6667, 0.1667, 0.4465], ["Si", 0.8333, 0.5, 0.4465], ["Si", 0.0, 0.8333, 0.4465], ["Si", 0.0, 0.3333, 0.4465], ["C", 1.0, 0.5, 0.4325], ["C", 0.1667, 0.8333, 0.4325], ["C", 0.0, 0.0, 0.4325], ["C", 0.1667, 0.3333, 0.4325], ["C", 0.3333, 0.6667, 0.4325], ["C", 0.3333, 0.1667, 0.4325], ["C", 0.5, 0.5, 0.4325], ["C", 0.6667, 0.8333, 0.4325], ["C", 0.5, 1.0, 0.4325], ["C", 0.6667, 0.3333, 0.4325], ["C", 0.8333, 0.6667, 0.4325], ["C", 0.8333, 0.1667, 0.4325], ["Si", 1.0, 0.5, 0.3899], ["Si", 0.1667, 0.8333, 0.3899], ["Si", 0.0, 0.0, 0.3899], ["Si", 0.1667, 0.3333, 0.3899], ["Si", 0.3333, 0.6667, 0.3899], ["Si", 0.3333, 0.1667, 0.3899], ["Si", 0.5, 0.5, 0.3899], ["Si", 0.6667, 0.8333, 0.3899], ["Si", 0.5, 1.0, 0.3899], ["Si", 0.6667, 0.3333, 0.3899], ["Si", 0.8333, 0.6667, 0.3899], ["Si", 0.8333, 0.1667, 0.3899], ["C", 0.1667, 0.6667, 0.3757], ["C", 0.3333, 0.0, 0.3757], ["C", 0.1667, 0.1667, 0.3757], ["C", 0.3333, 0.5, 0.3757], ["C", 0.5, 0.8333, 0.3757], ["C", 0.5, 0.3333, 0.3757], ["C", 0.6667, 0.6667, 0.3757], ["C", 0.8333, 0.0, 0.3757], ["C", 0.6667, 0.1667, 0.3757], ["C", 0.8333, 0.5, 0.3757], ["C", 0.0, 0.8333, 0.3757], ["C", 0.0, 0.3333, 0.3757], ["H", 0.1667, 0.6667, 0.3517], ["H", 0.3333, 0.0, 0.3517], ["H", 0.1667, 0.1667, 0.3517], ["H", 0.3333, 0.5, 0.3517], ["H", 0.5, 0.8333, 0.3517], ["H", 0.5, 0.3333, 0.3517], ["H", 0.6667, 0.6667, 0.3517], ["H", 0.8333, 0.0, 0.3517], ["H", 0.6667, 0.1667, 0.3517], ["H", 0.8333, 0.5, 0.3517], ["H", 0.0, 0.8333, 0.3517], ["H", 0.0, 0.3333, 0.3517], ["Si", 0.9996, 0.4996, 0.9996], ["Si", 0.1703, 0.8342, 0.9987], ["Si", 0.9973, 0.9981, 0.9993], ["Si", 0.1662, 0.3283, 0.0023], ["Si", 0.3292, 0.6579, 0.9984], ["Si", 0.3301, 0.1621, 0.0033], ["Si", 0.4972, 0.4931, 0.9986], ["Si", 0.6627, 0.8304, 0.9982], ["Si", 0.4992, 0.0012, 0.001], ["Si", 0.6673, 0.3331, 0.0012], ["Si", 0.8322, 0.6665, 0.9991], ["Si", 0.8321, 0.1677, 0.9991], ["C", 0.1668, 0.6652, 0.013], ["C", 0.3337, 0.9982, 0.0154], ["C", 0.1635, 0.1623, 0.0157], ["C", 0.3335, 0.4967, 0.014], ["C", 0.4951, 0.83, 0.0126], ["C", 0.4996, 0.331, 0.0145], ["C", 0.6629, 0.6634, 0.0129], ["C", 0.8303, 0.9989, 0.0126], ["C", 0.667, 0.1661, 0.0143], ["C", 0.8331, 0.4999, 0.0139], ["C", 0.0007, 0.8326, 0.0129], ["C", 0.9992, 0.3316, 0.0139], ["Si", 0.1669, 0.6667, 0.056], ["Si", 0.3332, 0.9991, 0.0573], ["Si", 0.1656, 0.1655, 0.0575], ["Si", 0.334, 0.5001, 0.0566], ["Si", 0.4987, 0.8323, 0.056], ["Si", 0.5004, 0.3337, 0.057], ["Si", 0.6658, 0.6661, 0.0559], ["Si", 0.8327, 0.9998, 0.0559], ["Si", 0.6669, 0.1665, 0.0569], ["Si", 0.8335, 0.5004, 0.0565], ["Si", 0.0002, 0.8332, 0.0559], ["Si", 0.9995, 0.3328, 0.0566], ["C", 0.1667, 0.5, 0.0707], ["C", 0.3333, 0.8333, 0.0707], ["C", 0.1667, 1.0, 0.0707], ["C", 0.3333, 0.3333, 0.0707], ["C", 0.5, 0.6667, 0.0707], ["C", 0.5, 0.1667, 0.0707], ["C", 0.6667, 0.5, 0.0707], ["C", 0.8333, 0.8333, 0.0707], ["C", 0.6667, 1.0, 0.0707], ["C", 0.8333, 0.3333, 0.0707], ["C", 0.0, 0.6667, 0.0707], ["C", 0.0, 0.1667, 0.0707], ["Si", 0.1667, 0.5, 0.1133], ["Si", 0.3333, 0.8333, 0.1133], ["Si", 0.1667, 1.0, 0.1133], ["Si", 0.3333, 0.3333, 0.1133], ["Si", 0.5, 0.6667, 0.1133], ["Si", 0.5, 0.1667, 0.1133], ["Si", 0.6667, 0.5, 0.1133], ["Si", 0.8333, 0.8333, 0.1133], ["Si", 0.6667, 1.0, 0.1133], ["Si", 0.8333, 0.3333, 0.1133], ["Si", 0.0, 0.6667, 0.1133], ["Si", 0.0, 0.1667, 0.1133], ["C", 0.1667, 0.6667, 0.1275], ["C", 0.3333, 0.0, 0.1275], ["C", 0.1667, 0.1667, 0.1275], ["C", 0.3333, 0.5, 0.1275], ["C", 0.5, 0.8333, 0.1275], ["C", 0.5, 0.3333, 0.1275], ["C", 0.6667, 0.6667, 0.1275], ["C", 0.8333, 0.0, 0.1275], ["C", 0.6667, 0.1667, 0.1275], ["C", 0.8333, 0.5, 0.1275], ["C", 0.0, 0.8333, 0.1275], ["C", 0.0, 0.3333, 0.1275], ["Si", 0.1667, 0.6667, 0.1699], ["Si", 0.3333, 0.0, 0.1699], ["Si", 0.1667, 0.1667, 0.1699], ["Si", 0.3333, 0.5, 0.1699], ["Si", 0.5, 0.8333, 0.1699], ["Si", 0.5, 0.3333, 0.1699], ["Si", 0.6667, 0.6667, 0.1699], ["Si", 0.8333, 0.0, 0.1699], ["Si", 0.6667, 0.1667, 0.1699], ["Si", 0.8333, 0.5, 0.1699], ["Si", 0.0, 0.8333, 0.1699], ["Si", 0.0, 0.3333, 0.1699], ["C", 1.0, 0.5, 0.184], ["C", 0.1667, 0.8333, 0.184], ["C", 0.0, 0.0, 0.184], ["C", 0.1667, 0.3333, 0.184], ["C", 0.3333, 0.6667, 0.184], ["C", 0.3333, 0.1667, 0.184], ["C", 0.5, 0.5, 0.184], ["C", 0.6667, 0.8333, 0.184], ["C", 0.5, 1.0, 0.184], ["C", 0.6667, 0.3333, 0.184], ["C", 0.8333, 0.6667, 0.184], ["C", 0.8333, 0.1667, 0.184], ["Si", 1.0, 0.5, 0.2266], ["Si", 0.1667, 0.8333, 0.2266], ["Si", 0.0, 0.0, 0.2266], ["Si", 0.1667, 0.3333, 0.2266], ["Si", 0.3333, 0.6667, 0.2266], ["Si", 0.3333, 0.1667, 0.2266], ["Si", 0.5, 0.5, 0.2266], ["Si", 0.6667, 0.8333, 0.2266], ["Si", 0.5, 1.0, 0.2266], ["Si", 0.6667, 0.3333, 0.2266], ["Si", 0.8333, 0.6667, 0.2266], ["Si", 0.8333, 0.1667, 0.2266], ["C", 0.1667, 0.6667, 0.2407], ["C", 0.3333, 0.0, 0.2407], ["C", 0.1667, 0.1667, 0.2407], ["C", 0.3333, 0.5, 0.2407], ["C", 0.5, 0.8333, 0.2407], ["C", 0.5, 0.3333, 0.2407], ["C", 0.6667, 0.6667, 0.2407], ["C", 0.8333, 0.0, 0.2407], ["C", 0.6667, 0.1667, 0.2407], ["C", 0.8333, 0.5, 0.2407], ["C", 0.0, 0.8333, 0.2407], ["C", 0.0, 0.3333, 0.2407], ["H", 0.1667, 0.6667, 0.2648], ["H", 0.3333, 0.0, 0.2648], ["H", 0.1667, 0.1667, 0.2648], ["H", 0.3333, 0.5, 0.2648], ["H", 0.5, 0.8333, 0.2648], ["H", 0.5, 0.3333, 0.2648], ["H", 0.6667, 0.6667, 0.2648], ["H", 0.8333, 0.0, 0.2648], ["H", 0.6667, 0.1667, 0.2648], ["H", 0.8333, 0.5, 0.2648], ["H", 0.0, 0.8333, 0.2648], ["H", 0.0, 0.3333, 0.2648], ["O", 0.5166, 0.9899, 0.6542], ["Al", 0.6712, 0.6825, 0.675], ["O", 0.2436, 0.2686, 0.9155], ["O", 0.7672, 0.7684, 0.9003], ["O", 0.0059, 0.4402, 0.7636], ["O", 0.6709, 0.1106, 0.8584], ["O", 0.6835, 0.4387, 0.8535], ["O", 0.8463, 0.598, 0.7474], ["O", 0.3328, 0.3544, 0.6941], ["O", 0.1578, 0.1315, 0.8656], ["O", 0.3708, 0.2362, 0.8164], ["O", 0.8951, 0.3405, 0.8314], ["O", 0.4391, 0.8466, 0.8558], ["Al", 0.3408, 0.0114, 0.9427], ["Sm", 0.502, 0.7916, 0.928], ["Al", 0.9483, 0.3539, 0.9385], ["O", 0.8412, 0.7027, 0.849], ["O", 0.6419, 0.814, 0.6529], ["Al", 0.6801, 0.5917, 0.8726], ["O", 0.3311, 0.8207, 0.6986], ["O", 0.4824, 0.1991, 0.9229], ["Al", 0.3238, 0.173, 0.8909], ["O", 0.4261, 0.1176, 0.8671], ["O", 0.6405, 0.3335, 0.6543], ["Al", 0.1902, 0.1802, 0.6753], ["Al", 0.3917, 0.4972, 0.8732], ["Al", 0.5029, 0.3556, 0.6795], ["Sm", 0.93, 0.5511, 0.858], ["O", 0.8368, 0.7095, 0.6529], ["O", 0.5471, 0.6265, 0.8551], ["O", 0.5807, 0.2125, 0.8119], ["Al", 0.985, 0.5953, 0.7675], ["Al", 0.4913, 0.002, 0.8783], ["O", 0.9316, 0.1282, 0.8889], ["Al", 0.3557, 0.8103, 0.7757], ["O", 0.3179, 0.6877, 0.8057], ["O", 0.2173, 0.3899, 0.856], ["Al", 0.1121, 0.2689, 0.8883], ["O", 0.803, 0.2952, 0.9125], ["Al", 0.0029, 0.8568, 0.6783], ["O", 0.3153, 0.1475, 0.9662], ["Al", 0.5631, 0.3821, 0.9385], ["O", 0.823, 0.1905, 0.9616], ["Al", 0.8472, 0.7069, 0.8092], ["O", 0.0083, 0.0161, 0.9627], ["O", 0.3914, 0.5686, 0.9084], ["Sm", 0.6667, 0.7182, 0.7439], ["Al", 0.1536, 0.8968, 0.7847], ["O", 0.1501, 0.8227, 0.6532], ["Al", 0.8288, 0.0087, 0.7102], ["O", 0.7119, 0.0537, 0.7975], ["Al", 0.8256, 0.6753, 0.9249], ["Sm", 0.6669, 0.1806, 0.6884], ["O", 0.622, 0.0271, 0.9109], ["Al", 0.4955, 0.834, 0.6798], ["O", 0.2597, 0.0627, 0.7666], ["O", 0.1671, 0.5108, 0.6964], ["O", 0.4245, 0.3492, 0.8715], ["O", 0.5074, 0.6701, 0.6992], ["Al", 0.168, 0.1457, 0.9465], ["O", 0.327, 0.6288, 0.9611], ["O", 0.6946, 0.6987, 0.7918], ["O", 0.14, 0.0233, 0.6994], ["Al", 0.8431, 0.5556, 0.7091], ["Al", 0.6401, 0.0111, 0.7592], ["O", 0.1416, 0.3133, 0.6541], ["Al", 0.1621, 0.6818, 0.6802], ["O", 0.8268, 0.6646, 0.963], ["O", 0.0252, 0.0142, 0.6529], ["O", 0.1434, 0.5947, 0.8497], ["O", 0.5249, 0.8087, 0.7654], ["O", 0.2964, 0.9191, 0.8094], ["Al", 0.2708, 0.4607, 0.9376], ["O", 0.8257, 0.84, 0.6996], ["O", 0.8011, 0.9658, 0.7495], ["Al", 0.161, 0.8337, 0.9011], ["O", 0.6722, 0.5094, 0.9112], ["Al", 0.2624, 0.7796, 0.8397], ["O", 0.3391, 0.1996, 0.6522], ["O", 0.3479, 0.8907, 0.9111], ["O", 0.6504, 0.8294, 0.9621], ["O", 0.4884, 0.2085, 0.7033], ["Sm", 0.5797, 0.7979, 0.8219], ["Al", 0.7808, 0.1474, 0.8895], ["Sm", 0.9172, 0.0383, 0.794], ["O", 0.6691, 0.5347, 0.6989], ["O", 0.0988, 0.3932, 0.9157], ["O", 0.1068, 0.2386, 0.8064], ["O", 0.1649, 0.7599, 0.7625], ["Al", 0.4101, 0.1097, 0.7932], ["O", 0.5199, 0.5132, 0.6529], ["Al", 0.0096, 0.3597, 0.6762], ["O", 0.461, 0.0022, 0.763], ["Sm", 0.3167, 0.0077, 0.721], ["O", 0.7325, 0.1837, 0.7416], ["O", 0.0127, 0.7036, 0.6974], ["Sm", 0.112, 0.4513, 0.8128], ["Al", 0.5179, 0.2834, 0.844], ["O", 0.5029, 0.0232, 0.9631], ["O", 0.1508, 0.8333, 0.8619], ["O", 0.8497, 0.2153, 0.654], ["Al", 0.335, 0.5211, 0.686], ["O", 0.9817, 0.6926, 0.9069], ["O", 0.0301, 0.5157, 0.6528], ["Al", 0.6501, 0.1721, 0.9397], ["O", 0.1736, 0.3155, 0.9651], ["O", 0.9998, 0.4942, 0.9632], ["Al", 0.9085, 0.3163, 0.7345], ["O", 0.6629, 0.3273, 0.9634], ["Sm", 0.9406, 0.9214, 0.8705], ["Al", 0.7263, 0.191, 0.8227], ["O", 0.813, 0.934, 0.8352], ["O", 0.9436, 0.6104, 0.8053], ["O", 0.954, 0.2082, 0.7076], ["O", 0.9916, 0.8783, 0.7963], ["O", 0.1979, 0.014, 0.9159], ["O", 0.3431, 0.6668, 0.6543], ["O", 0.8717, 0.4017, 0.7033], ["Al", 0.2293, 0.2447, 0.8336], ["O", 0.6474, 0.9685, 0.7024], ["O", 0.2022, 0.8557, 0.9628], ["O", 0.4823, 0.463, 0.9613]]}, "structure_after_r2scan": {"lattice_angstrom": [[9.228, 5.328, 0.0], [-9.228, 5.328, 0.0], [0.0, 0.0, 44.454]], "sites_fractional": [["Si", 0.0031, 0.5043, 0.6162], ["Si", 0.1645, 0.8335, 0.6167], ["Si", 0.001, 0.0016, 0.6158], ["Si", 0.1606, 0.3291, 0.616], ["Si", 0.3334, 0.6652, 0.6164], ["Si", 0.3335, 0.1707, 0.6157], ["Si", 0.5017, 0.5007, 0.6155], ["Si", 0.6617, 0.831, 0.6163], ["Si", 0.4999, 0.9965, 0.6175], ["Si", 0.6607, 0.3337, 0.6177], ["Si", 0.8335, 0.6729, 0.6162], ["Si", 0.8341, 0.175, 0.6173], ["C", 0.1688, 0.6693, 0.6023], ["C", 0.3337, 0.0014, 0.6038], ["C", 0.1655, 0.1673, 0.6015], ["C", 0.3311, 0.4972, 0.6033], ["C", 0.4976, 0.8316, 0.6018], ["C", 0.4992, 0.3348, 0.6014], ["C", 0.6661, 0.6678, 0.6015], ["C", 0.8316, 0.0026, 0.6043], ["C", 0.6645, 0.1677, 0.6034], ["C", 0.8324, 0.5018, 0.6042], ["C", 0.0002, 0.8353, 0.6017], ["C", 0.9999, 0.3364, 0.6018], ["Si", 0.1673, 0.6673, 0.5599], ["Si", 0.3335, 0.0001, 0.5605], ["Si", 0.1665, 0.1668, 0.5595], ["Si", 0.3327, 0.4992, 0.5601], ["Si", 0.4993, 0.8329, 0.5598], ["Si", 0.5, 0.3335, 0.5595], ["Si", 0.6666, 0.6668, 0.5595], ["Si", 0.8327, 0.0005, 0.5606], ["Si", 0.6661, 0.1668, 0.5605], ["Si", 0.8329, 0.5001, 0.5606], ["Si", 0.0001, 0.8336, 0.5596], ["Si", 0.9999, 0.3338, 0.5597], ["C", 0.1667, 0.5, 0.5458], ["C", 0.3333, 0.8333, 0.5458], ["C", 0.1667, 1.0, 0.5458], ["C", 0.3333, 0.3333, 0.5458], ["C", 0.5, 0.6667, 0.5458], ["C", 0.5, 0.1667, 0.5458], ["C", 0.6667, 0.5, 0.5458], ["C", 0.8333, 0.8333, 0.5458], ["C", 0.6667, 1.0, 0.5458], ["C", 0.8333, 0.3333, 0.5458], ["C", 0.0, 0.6667, 0.5458], ["C", 0.0, 0.1667, 0.5458], ["Si", 0.1667, 0.5, 0.5032], ["Si", 0.3333, 0.8333, 0.5032], ["Si", 0.1667, 1.0, 0.5032], ["Si", 0.3333, 0.3333, 0.5032], ["Si", 0.5, 0.6667, 0.5032], ["Si", 0.5, 0.1667, 0.5032], ["Si", 0.6667, 0.5, 0.5032], ["Si", 0.8333, 0.8333, 0.5032], ["Si", 0.6667, 1.0, 0.5032], ["Si", 0.8333, 0.3333, 0.5032], ["Si", 0.0, 0.6667, 0.5032], ["Si", 0.0, 0.1667, 0.5032], ["C", 0.1667, 0.6667, 0.489], ["C", 0.3333, 0.0, 0.489], ["C", 0.1667, 0.1667, 0.489], ["C", 0.3333, 0.5, 0.489], ["C", 0.5, 0.8333, 0.489], ["C", 0.5, 0.3333, 0.489], ["C", 0.6667, 0.6667, 0.489], ["C", 0.8333, 0.0, 0.489], ["C", 0.6667, 0.1667, 0.489], ["C", 0.8333, 0.5, 0.489], ["C", 0.0, 0.8333, 0.489], ["C", 0.0, 0.3333, 0.489], ["Si", 0.1667, 0.6667, 0.4465], ["Si", 0.3333, 0.0, 0.4465], ["Si", 0.1667, 0.1667, 0.4465], ["Si", 0.3333, 0.5, 0.4465], ["Si", 0.5, 0.8333, 0.4465], ["Si", 0.5, 0.3333, 0.4465], ["Si", 0.6667, 0.6667, 0.4465], ["Si", 0.8333, 0.0, 0.4465], ["Si", 0.6667, 0.1667, 0.4465], ["Si", 0.8333, 0.5, 0.4465], ["Si", 0.0, 0.8333, 0.4465], ["Si", 0.0, 0.3333, 0.4465], ["C", 1.0, 0.5, 0.4325], ["C", 0.1667, 0.8333, 0.4325], ["C", 0.0, 0.0, 0.4325], ["C", 0.1667, 0.3333, 0.4325], ["C", 0.3333, 0.6667, 0.4325], ["C", 0.3333, 0.1667, 0.4325], ["C", 0.5, 0.5, 0.4325], ["C", 0.6667, 0.8333, 0.4325], ["C", 0.5, 1.0, 0.4325], ["C", 0.6667, 0.3333, 0.4325], ["C", 0.8333, 0.6667, 0.4325], ["C", 0.8333, 0.1667, 0.4325], ["Si", 1.0, 0.5, 0.3899], ["Si", 0.1667, 0.8333, 0.3899], ["Si", 0.0, 0.0, 0.3899], ["Si", 0.1667, 0.3333, 0.3899], ["Si", 0.3333, 0.6667, 0.3899], ["Si", 0.3333, 0.1667, 0.3899], ["Si", 0.5, 0.5, 0.3899], ["Si", 0.6667, 0.8333, 0.3899], ["Si", 0.5, 1.0, 0.3899], ["Si", 0.6667, 0.3333, 0.3899], ["Si", 0.8333, 0.6667, 0.3899], ["Si", 0.8333, 0.1667, 0.3899], ["C", 0.1667, 0.6667, 0.3757], ["C", 0.3333, 0.0, 0.3757], ["C", 0.1667, 0.1667, 0.3757], ["C", 0.3333, 0.5, 0.3757], ["C", 0.5, 0.8333, 0.3757], ["C", 0.5, 0.3333, 0.3757], ["C", 0.6667, 0.6667, 0.3757], ["C", 0.8333, 0.0, 0.3757], ["C", 0.6667, 0.1667, 0.3757], ["C", 0.8333, 0.5, 0.3757], ["C", 0.0, 0.8333, 0.3757], ["C", 0.0, 0.3333, 0.3757], ["H", 0.1667, 0.6667, 0.3517], ["H", 0.3333, 0.0, 0.3517], ["H", 0.1667, 0.1667, 0.3517], ["H", 0.3333, 0.5, 0.3517], ["H", 0.5, 0.8333, 0.3517], ["H", 0.5, 0.3333, 0.3517], ["H", 0.6667, 0.6667, 0.3517], ["H", 0.8333, 0.0, 0.3517], ["H", 0.6667, 0.1667, 0.3517], ["H", 0.8333, 0.5, 0.3517], ["H", 0.0, 0.8333, 0.3517], ["H", 0.0, 0.3333, 0.3517], ["Si", 0.0013, 0.4997, 0.9991], ["Si", 0.1713, 0.8341, 0.9987], ["Si", 0.9991, 0.9991, 0.9994], ["Si", 0.1685, 0.3295, 0.0021], ["Si", 0.3326, 0.6597, 0.9979], ["Si", 0.332, 0.1629, 0.0035], ["Si", 0.5, 0.4946, 0.999], ["Si", 0.6658, 0.8317, 0.9999], ["Si", 0.5016, 0.0025, 0.0009], ["Si", 0.6693, 0.3335, 0.0009], ["Si", 0.8314, 0.6653, 0.9996], ["Si", 0.8331, 0.168, 0.999], ["C", 0.1682, 0.6652, 0.0127], ["C", 0.335, 0.9984, 0.0154], ["C", 0.1655, 0.1636, 0.0157], ["C", 0.3353, 0.4975, 0.014], ["C", 0.497, 0.8314, 0.0129], ["C", 0.5016, 0.3313, 0.0145], ["C", 0.6644, 0.6638, 0.0139], ["C", 0.8331, 0.0009, 0.0132], ["C", 0.6689, 0.167, 0.0143], ["C", 0.8349, 0.4999, 0.0138], ["C", 0.001, 0.8323, 0.0128], ["C", 0.0007, 0.3319, 0.0136], ["Si", 0.167, 0.6665, 0.0558], ["Si", 0.3334, 0.9991, 0.0572], ["Si", 0.1659, 0.1657, 0.0574], ["Si", 0.3342, 0.5001, 0.0565], ["Si", 0.4985, 0.8325, 0.056], ["Si", 0.5007, 0.3336, 0.0569], ["Si", 0.6658, 0.6658, 0.0563], ["Si", 0.8335, 0.0006, 0.0561], ["Si", 0.6672, 0.1666, 0.0568], ["Si", 0.8338, 0.5002, 0.0564], ["Si", 0.0002, 0.8331, 0.0558], ["Si", 0.9997, 0.3327, 0.0564], ["C", 0.1667, 0.5, 0.0707], ["C", 0.3333, 0.8333, 0.0707], ["C", 0.1667, 1.0, 0.0707], ["C", 0.3333, 0.3333, 0.0707], ["C", 0.5, 0.6667, 0.0707], ["C", 0.5, 0.1667, 0.0707], ["C", 0.6667, 0.5, 0.0707], ["C", 0.8333, 0.8333, 0.0707], ["C", 0.6667, 1.0, 0.0707], ["C", 0.8333, 0.3333, 0.0707], ["C", 0.0, 0.6667, 0.0707], ["C", 0.0, 0.1667, 0.0707], ["Si", 0.1667, 0.5, 0.1133], ["Si", 0.3333, 0.8333, 0.1133], ["Si", 0.1667, 1.0, 0.1133], ["Si", 0.3333, 0.3333, 0.1133], ["Si", 0.5, 0.6667, 0.1133], ["Si", 0.5, 0.1667, 0.1133], ["Si", 0.6667, 0.5, 0.1133], ["Si", 0.8333, 0.8333, 0.1133], ["Si", 0.6667, 1.0, 0.1133], ["Si", 0.8333, 0.3333, 0.1133], ["Si", 0.0, 0.6667, 0.1133], ["Si", 0.0, 0.1667, 0.1133], ["C", 0.1667, 0.6667, 0.1275], ["C", 0.3333, 0.0, 0.1275], ["C", 0.1667, 0.1667, 0.1275], ["C", 0.3333, 0.5, 0.1275], ["C", 0.5, 0.8333, 0.1275], ["C", 0.5, 0.3333, 0.1275], ["C", 0.6667, 0.6667, 0.1275], ["C", 0.8333, 0.0, 0.1275], ["C", 0.6667, 0.1667, 0.1275], ["C", 0.8333, 0.5, 0.1275], ["C", 0.0, 0.8333, 0.1275], ["C", 0.0, 0.3333, 0.1275], ["Si", 0.1667, 0.6667, 0.1699], ["Si", 0.3333, 0.0, 0.1699], ["Si", 0.1667, 0.1667, 0.1699], ["Si", 0.3333, 0.5, 0.1699], ["Si", 0.5, 0.8333, 0.1699], ["Si", 0.5, 0.3333, 0.1699], ["Si", 0.6667, 0.6667, 0.1699], ["Si", 0.8333, 0.0, 0.1699], ["Si", 0.6667, 0.1667, 0.1699], ["Si", 0.8333, 0.5, 0.1699], ["Si", 0.0, 0.8333, 0.1699], ["Si", 0.0, 0.3333, 0.1699], ["C", 1.0, 0.5, 0.184], ["C", 0.1667, 0.8333, 0.184], ["C", 0.0, 0.0, 0.184], ["C", 0.1667, 0.3333, 0.184], ["C", 0.3333, 0.6667, 0.184], ["C", 0.3333, 0.1667, 0.184], ["C", 0.5, 0.5, 0.184], ["C", 0.6667, 0.8333, 0.184], ["C", 0.5, 1.0, 0.184], ["C", 0.6667, 0.3333, 0.184], ["C", 0.8333, 0.6667, 0.184], ["C", 0.8333, 0.1667, 0.184], ["Si", 1.0, 0.5, 0.2266], ["Si", 0.1667, 0.8333, 0.2266], ["Si", 0.0, 0.0, 0.2266], ["Si", 0.1667, 0.3333, 0.2266], ["Si", 0.3333, 0.6667, 0.2266], ["Si", 0.3333, 0.1667, 0.2266], ["Si", 0.5, 0.5, 0.2266], ["Si", 0.6667, 0.8333, 0.2266], ["Si", 0.5, 1.0, 0.2266], ["Si", 0.6667, 0.3333, 0.2266], ["Si", 0.8333, 0.6667, 0.2266], ["Si", 0.8333, 0.1667, 0.2266], ["C", 0.1667, 0.6667, 0.2407], ["C", 0.3333, 0.0, 0.2407], ["C", 0.1667, 0.1667, 0.2407], ["C", 0.3333, 0.5, 0.2407], ["C", 0.5, 0.8333, 0.2407], ["C", 0.5, 0.3333, 0.2407], ["C", 0.6667, 0.6667, 0.2407], ["C", 0.8333, 0.0, 0.2407], ["C", 0.6667, 0.1667, 0.2407], ["C", 0.8333, 0.5, 0.2407], ["C", 0.0, 0.8333, 0.2407], ["C", 0.0, 0.3333, 0.2407], ["H", 0.1667, 0.6667, 0.2648], ["H", 0.3333, 0.0, 0.2648], ["H", 0.1667, 0.1667, 0.2648], ["H", 0.3333, 0.5, 0.2648], ["H", 0.5, 0.8333, 0.2648], ["H", 0.5, 0.3333, 0.2648], ["H", 0.6667, 0.6667, 0.2648], ["H", 0.8333, 0.0, 0.2648], ["H", 0.6667, 0.1667, 0.2648], ["H", 0.8333, 0.5, 0.2648], ["H", 0.0, 0.8333, 0.2648], ["H", 0.0, 0.3333, 0.2648], ["O", 0.5092, 0.9785, 0.654], ["Al", 0.6658, 0.6733, 0.6748], ["O", 0.2469, 0.2678, 0.9151], ["O", 0.76, 0.8003, 0.9081], ["O", 0.9903, 0.419, 0.764], ["O", 0.6478, 0.0568, 0.8558], ["O", 0.6815, 0.3988, 0.8526], ["O", 0.8409, 0.5883, 0.7473], ["O", 0.3256, 0.3456, 0.694], ["O", 0.1661, 0.1284, 0.8663], ["O", 0.3674, 0.2202, 0.8168], ["O", 0.8745, 0.2906, 0.8445], ["O", 0.422, 0.8144, 0.8614], ["Al", 0.3457, 0.0126, 0.9438], ["Sm", 0.5466, 0.7961, 0.9241], ["Al", 0.9493, 0.3483, 0.9381], ["O", 0.8206, 0.6676, 0.8541], ["O", 0.6365, 0.8052, 0.6528], ["Al", 0.6438, 0.5271, 0.8695], ["O", 0.3251, 0.8069, 0.6984], ["O", 0.4859, 0.2078, 0.9225], ["Al", 0.3332, 0.175, 0.8923], ["O", 0.4245, 0.1059, 0.8682], ["O", 0.6337, 0.3272, 0.6541], ["Al", 0.1829, 0.1723, 0.675], ["Al", 0.3871, 0.4922, 0.8735], ["Al", 0.4941, 0.3458, 0.6789], ["Sm", 0.9194, 0.5266, 0.8718], ["O", 0.8329, 0.7022, 0.6528], ["O", 0.5459, 0.6127, 0.8556], ["O", 0.5742, 0.1872, 0.8114], ["Al", 0.9724, 0.5754, 0.7683], ["Al", 0.4823, 0.9837, 0.8801], ["O", 0.9319, 0.128, 0.889], ["Al", 0.3474, 0.7905, 0.7787], ["O", 0.301, 0.666, 0.8091], ["O", 0.2188, 0.3802, 0.856], ["Al", 0.1128, 0.2629, 0.8887], ["O", 0.8131, 0.3074, 0.9099], ["Al", 0.9959, 0.8484, 0.6776], ["O", 0.3183, 0.1485, 0.9665], ["Al", 0.5704, 0.3887, 0.9388], ["O", 0.8233, 0.1907, 0.961], ["Al", 0.8401, 0.6754, 0.814], ["O", 0.0121, 0.0184, 0.9629], ["O", 0.3928, 0.5612, 0.9086], ["Sm", 0.6627, 0.6906, 0.7452], ["Al", 0.1476, 0.8706, 0.7885], ["O", 0.1452, 0.8171, 0.6534], ["Al", 0.8192, 0.9928, 0.71], ["O", 0.7208, 0.0459, 0.7965], ["Al", 0.8142, 0.6901, 0.9266], ["Sm", 0.6576, 0.1683, 0.6885], ["O", 0.6313, 0.0434, 0.9093], ["Al", 0.4888, 0.8205, 0.6792], ["O", 0.2419, 0.0364, 0.7698], ["O", 0.1607, 0.5008, 0.6965], ["O", 0.4429, 0.3554, 0.8725], ["O", 0.4999, 0.6583, 0.6988], ["Al", 0.1719, 0.1463, 0.9463], ["O", 0.3345, 0.6325, 0.961], ["O", 0.6991, 0.6832, 0.7945], ["O", 0.1283, 0.0165, 0.6997], ["Al", 0.8404, 0.5472, 0.7089], ["Al", 0.6339, 0.9929, 0.7597], ["O", 0.1379, 0.3082, 0.6539], ["Al", 0.157, 0.6725, 0.6797], ["O", 0.8154, 0.6532, 0.9637], ["O", 0.0225, 0.0084, 0.6526], ["O", 0.1254, 0.5718, 0.8542], ["O", 0.5167, 0.7927, 0.7688], ["O", 0.2968, 0.8996, 0.8117], ["Al", 0.2706, 0.4681, 0.9381], ["O", 0.8218, 0.8294, 0.6988], ["O", 0.7903, 0.9455, 0.7489], ["Al", 0.1638, 0.8378, 0.9041], ["O", 0.6786, 0.5164, 0.9101], ["Al", 0.2519, 0.754, 0.8434], ["O", 0.3337, 0.1938, 0.6523], ["O", 0.3509, 0.8954, 0.9127], ["O", 0.6634, 0.8343, 0.9642], ["O", 0.4771, 0.2011, 0.7038], ["Sm", 0.5827, 0.7979, 0.8249], ["Al", 0.79, 0.1625, 0.8822], ["Sm", 0.9243, 0.0154, 0.7929], ["O", 0.6657, 0.5265, 0.6991], ["O", 0.1014, 0.3938, 0.9153], ["O", 0.1048, 0.2288, 0.8065], ["O", 0.1556, 0.7369, 0.7651], ["Al", 0.4018, 0.0866, 0.7934], ["O", 0.5164, 0.506, 0.6528], ["Al", 0.0046, 0.3523, 0.6761], ["O", 0.4527, 0.984, 0.7643], ["Sm", 0.3025, 0.9897, 0.7216], ["O", 0.7218, 0.1654, 0.7416], ["O", 0.0094, 0.6973, 0.6976], ["Sm", 0.0867, 0.4334, 0.815], ["Al", 0.512, 0.2553, 0.8428], ["O", 0.5082, 0.0306, 0.9632], ["O", 0.1476, 0.8168, 0.8651], ["O", 0.8478, 0.2111, 0.6537], ["Al", 0.3277, 0.5114, 0.6859], ["O", 0.9766, 0.7178, 0.91], ["O", 0.0264, 0.5104, 0.653], ["Al", 0.654, 0.1747, 0.9385], ["O", 0.1781, 0.3178, 0.9648], ["O", 0.002, 0.4904, 0.9626], ["Al", 0.8977, 0.2986, 0.7346], ["O", 0.6675, 0.3293, 0.963], ["Sm", 0.9406, 0.9081, 0.8738], ["Al", 0.7166, 0.1635, 0.8236], ["O", 0.82, 0.9248, 0.8363], ["O", 0.9284, 0.5726, 0.8066], ["O", 0.9444, 0.1939, 0.7076], ["O", 0.9904, 0.8476, 0.8033], ["O", 0.2025, 0.0179, 0.9171], ["O", 0.3372, 0.6595, 0.6541], ["O", 0.8682, 0.393, 0.7039], ["Al", 0.226, 0.2338, 0.8333], ["O", 0.6381, 0.9514, 0.7026], ["O", 0.2032, 0.8563, 0.9629], ["O", 0.4912, 0.4682, 0.9617]]}, "definitions": "The barrier for holes is the channel's valence edge less the insulator's, and that for electrons is the insulator's conduction edge less the channel's. By our own rule, the glass's valence edge passes over one filled level for every 20 anions, which in oxides usually puts it 0.2 to 0.7 eV under the highest, and with nitrogen can put it further. Its conduction edge passes over up to as many empty levels that are spread over fewer than ten atoms.", "run_times": ["r²SCAN and HSE06 on the channel's crystal in our DFT code (8 atoms): 8 s on 16 vCPUs (Intel Xeon).", "melt, quench and vibrations of the glass with PET-MAD, 6 runs (115 atoms): 1,378 to 2,561 s each on 4 vCPUs (AMD EPYC).", "r²SCAN relaxation of the glass in our DFT code, 6 runs (115 atoms): 91 to 213 s each on 16 vCPUs (AMD EPYC, Intel Xeon).", "levels of the glass in our DFT code, once with HSE06 and twice with dielectric-dependent PBE0, 6 runs (115 atoms): 148 to 347 s each on 16 vCPUs (AMD EPYC, Intel Xeon).", "melt and quench of the insulator on the channel with PET-MAD, 10 runs (290 atoms): 529 to 1,495 s each on 16 vCPUs (AMD EPYC, Intel Xeon).", "r²SCAN relaxation of the stack in our DFT code, 10 runs (386 atoms): 174 to 609 s each on 16 vCPUs (Intel Xeon)."]}